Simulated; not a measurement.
{"formula": "BaCo(SeO3)2", "space_group": "Pnma", "property": "surface energy and band edges", "of": {"face": "(0 0 1)", "termination": "2 O, with Co at 0.53 Å beneath it as cut"}, "method": {"name": "r²SCAN+U (U = 2.3 eV on Co) on a slab", "program": "dft"}, "notes": ["The cut isn't flat, but goes round some atoms.", "In the slab, the orbitals that have a U started from the crystal's own filling. The free atoms were slightly shaken. The outer ions' other fillings weren't searched, and one may lie lower.", "The slab is bare and stoichiometric. A learned potential (PET-OMat) chose its cut and starting positions, from which r²SCAN+U relaxed it.", "The remaining notes are on the crystal's structure and ground state.", "In our tests on oxides, the gap in r²SCAN with a U missed measured ones by 0.5 eV on average, and was about as often too wide as too narrow.", "r²SCAN+U can choose the wrong magnetic order, or give one to a crystal that really has none."], "caution": "Some of these results are doubtful; see the notes after them.", "structure": {"cell": {"a": 15.088, "b": 5.497, "c": 7.28}, "sites": [["Ba", "4c", 0.1178, 0.25, 0.0759], ["Co", "4c", 0.3754, 0.25, 0.2066], ["Se", "4c", 0.0149, 0.25, 0.6285], ["Se", "4c", 0.2314, 0.25, 0.5323], ["O", "4c", 0.3429, 0.25, 0.4862], ["O", "4c", 0.4065, 0.25, 0.9281], ["O", "8d", 0.0242, 0.0117, 0.7791], ["O", "8d", 0.2262, 0.0094, 0.6789]], "relaxed_in": "r²SCAN+U (U = 2.3 eV on Co)", "starting_structure": "a calculated one from the Materials Project", "slab": {"atoms": 80, "thickness_A": 14.6, "surface_cell": {"a": 5.5, "b": 15.09, "gamma": 90.0}}}, "values": {"surface_energy_J_per_m2": null, "ionisation_energy_eV": null, "electron_affinity_eV": null}, "ground_state": {"method": "r²SCAN+U", "program": "dft", "energy_above_hull_meV_per_atom": 0, "magnetic_order": "antiferromagnetic"}, "notes_on_the_results": {"notes": ["Those differ slightly, which adds to the error of any difference between the runs, and can by itself fail a check.", "The slab, or the cell that it's set against, may not have kept the crystal's state of spins and orbitals. So its figures are unreliable, and none is given as a value.", "The cut breaks 9.6 Ba–O (2.79 to 2.90 Å), 4.8 Ba–Se (3.61 to 3.74 Å) and 2.4 Co–O (2.09 Å) bonds per nm², besides 4.8 Ba–O (3.57 to 3.58 Å) contacts, for the two new faces together."], "on_the_method": {"known_error": "None applies, since it gives no value."}}, "run_times": {"this_property": ["The learned potential PET-OMat, first guess at the structure, which DFT may not use (40 atoms): 14 s on 4 vCPUs (AMD EPYC).", "The learned potential PET-OMat, screening and relaxations of candidate slabs, 4 runs: from 3.0 min (at most 96 atoms, 1 face) to 16 min (at most 200 atoms, 8 faces) on 16 vCPUs, summing to 30 min.", "r²SCAN+U relaxation in a fixed cell, with its SCF unconverged (80 atoms, 3 k-points, spin-polarised, cell with vacuum): 22 min on 16 vCPUs (AMD EPYC).", "r²SCAN+U relaxation in a fixed cell (80 atoms, 3 k-points, spin-polarised, cell with vacuum, 8 steps): 73 min on 32 vCPUs (AMD EPYC).", "r²SCAN+U single point, 13 runs (spin-polarised): from 23 s (40 atoms, 6 k-points, cell with vacuum) to 5.9 min (120 atoms, 8 k-points, cell with vacuum) on 16 vCPUs (AMD EPYC), summing to 27 min.", "r²SCAN+U relaxation in a fixed cell, 9 runs (spin-polarised): from 92 s (40 atoms, 24 k-points, 6 steps) to 8.9 min (120 atoms, 3 k-points, cell with vacuum, 6 steps) on 16 vCPUs (AMD EPYC), summing to 45 min.", "r²SCAN+U single point with band energies, 5 runs (spin-polarised): from 18 s (40 atoms, 8 k-points, bands at 1 k-point) to 18 min (120 atoms, 8 k-points, bands at 22 k-points, cell with vacuum) on 16 vCPUs (AMD EPYC), summing to 40 min.", "HSE06 single point (40 atoms, 8 k-points, spin-polarised): 3.0 min on 16 vCPUs (AMD EPYC).", "HSE06 single point, 2 runs (80 atoms, 3 k-points, spin-polarised, cell with vacuum): 2.7 to 5.7 h each on 32 vCPUs (AMD EPYC).", "HSE06 single point (40 atoms, 6 k-points, spin-polarised, cell with vacuum): 61 min on 16 vCPUs (AMD EPYC).", "Together these used 369 vCPU-hours.", "These runs were for 4 cuts of its faces together."]}}